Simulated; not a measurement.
{"formula": "Pd15P2", "space_group": "R-3", "property": "electron–phonon coupling and superconductivity", "method": {"name": "Harmonic phonons and their coupling to the electrons by linear response in r²SCAN, without spin–orbit coupling, and then the isotropic Eliashberg equations, with an assumed μ* of 0.13, the conventional value (arXiv:cond-mat/9604124), which we take at the phonons' root mean square energy", "program": "dft", "known_error": "In our tests on 39 superconductors it gave 0.3 to 5.5 times the measured transition temperature, and typically 1.3 times, on 20 its λ was typically 1.5 times the value inferred from experiment, and a few metals that hardly superconduct, or don't, got transitions of up to 12 K."}, "notes": ["The mesh of phonons stands for a supercell 12 Å wide. The electrons' smearing of 0.4 eV, with which the phonons were calculated, can hide a weak charge-density wave. For the sums over the Fermi surface, the phonons and their coupling were interpolated onto a much denser mesh.", "A transition temperature of zero means that none was found down to 0.1 K."], "caution": "Some of these results are doubtful; see the notes after them.", "values": {"electron_phonon_coupling_lambda": 0.15, "lambda_by_the_element_that_moves": {"Pd": 0.14, "P": 0.01}, "three_lowest_branches_share_of_lambda_percent": 21, "most_strongly_coupled_share_of_the_zone_that_gives_half_of_lambda_percent": 44, "superconducting_temperature_K": 0.0, "superconducting_temperature_at_other_mu_star_K": {"0.10": 0, "0.16": 0}, "superconducting_temperature_anisotropic_K": 0.0, "sommerfeld_coefficient_with_phonon_enhancement_mJ_per_K2_per_mol_of_formula_units": 15, "states_of_both_spins_at_fermi_level_per_eV_per_atom": 0.33, "plasma_energy_eV": 3.0, "root_mean_square_fermi_speed_1e6_m_per_s": 0.4, "coupling_weighted_logarithmic_mean_phonon_energy_meV": 11, "coupling_weighted_root_mean_square_phonon_energy_meV": 16, "lambda_times_mean_square_phonon_energy_meV2": 39, "phonon_energy_below_which_half_of_lambda_lies_meV": 11, "highest_phonon_energy_meV": 50}, "structure": {"cell": {"a": 7.161, "c": 17.172}, "sites": [["Pd", "3a", 0, 0, 0], ["Pd", "6c", 0, 0, 0.4208], ["Pd", "18f", 0.0219, 0.2583, 0.7043], ["Pd", "18f", 0.0524, 0.7882, 0.1308], ["P", "6c", 0, 0, 0.2154]], "relaxed_in": "r²SCAN", "starting_structure": "a measured one from the Crystallography Open Database"}, "ground_state": {"method": "r²SCAN", "program": "dft", "energy_above_hull_meV_per_atom": 3, "magnetic_order": "none"}, "notes_on_the_results": {"notes": ["The density of states is averaged over much less than 0.1 eV, and a mean over that range differs from it.", "With an eighth of the points on the mesh for the Fermi surface, λ comes out 3% lower. The full mesh's density of states is within 3% of the converged one. The phonons' own mesh wasn't refined. The phonons were calculated directly at none of the wavevectors that would double the primitive cell, so an instability there could be missed."]}, "run_times": {"this_property": ["r²SCAN single point, 2 runs (17 atoms): 6 s (50 k-points) and 17 s (7×7×7 k-mesh) on 4 vCPUs (AMD EPYC 9R45).", "r²SCAN relaxation (17 atoms, 162 k-points, 2 steps): 3 s on one H100 GPU.", "r²SCAN DFPT electron–phonon coupling with its ground state, Boltzmann resistivity and Eliashberg equations (17 atoms, 243 k-points, 9-point q-mesh, 4,608-point fine k- and q-mesh): 4.6 h on 60 vCPUs (Intel Xeon).", "Together these used 278 vCPU-hours and 3 s of an H100."]}}